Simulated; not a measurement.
{"formula": "C18H32Cl2N2O4", "space_group": "P-1", "property": "orbital make-up of the electronic states", "method": {"name": "r²SCAN+rVV10, with Löwdin's projections of the states", "program": "our DFT code", "known_error": "In our tests on 61 crystals, our DFT code and VASP agreed within 0.05 eV on a centre and 1 point on a share nine times in ten, but another choice of orbitals often changes a share by 10 to 60% of itself, and typically moves a centre by 0.1 eV, or by 0.3 for an early metal's d and 0.7 for a metal's p."}, "notes": ["Our DFT code projects the states on free atoms' orbitals, made orthogonal by Löwdin's method, and our own script averages over energy, so counts and shares are approximate.", "A shell's centre is the mean energy of the middle 80% of its filled states, over all its element's atoms, and its marks are the means around their 10% and 90% points. Its count includes its share of the bonds, so a formally empty shell has one too.", "Energies are from the valence-band top, and states are counted down to −12 eV. A shell may have gaps between its marks, so its centre is a mean and needn't be a level. Weight in a distant band can pull a mark far out, and the centre too.", "The shares of the highest filled and the lowest empty state are means over any states that are degenerate with them. Those within 0.3 eV can differ, since a flatter band nearby can outweigh that state.", "The rest of the states lies in shells that aren't named, such as most elements' outer s, or in no orbital, as between the atoms."], "caution": "Some of these results are doubtful; see the notes after them.", "structure": {"cell": {"a": 7.435, "b": 8.564, "c": 9.1, "alpha": 64.23, "beta": 70.62, "gamma": 81.43}, "sites": [["C", "2i", 0.0435, 0.1752, 0.3672], ["C", "2i", 0.0509, 0.2673, 0.9064], ["C", "2i", 0.1325, 0.865, 0.4722], ["C", "2i", 0.1442, 0.7598, 0.0969], ["C", "2i", 0.1604, 0.0375, 0.3478], ["C", "2i", 0.1894, 0.3489, 0.591], ["C", "2i", 0.3014, 0.1837, 0.6017], ["C", "2i", 0.3433, 0.5321, 0.8441], ["C", "2i", 0.3582, 0.4247, 0.7452], ["H", "2i", 0.0395, 0.3191, 0.9995], ["H", "2i", 0.0459, 0.3423, 0.5872], ["H", "2i", 0.1329, 0.1468, 0.9401], ["H", "2i", 0.0942, 0.5138, 0.7119], ["H", "2i", 0.139, 0.8326, 0.1711], ["H", "2i", 0.2156, 0.636, 0.1486], ["H", "2i", 0.2242, 0.0688, 0.7062], ["H", "2i", 0.2324, 0.8323, 0.9663], ["H", "2i", 0.2581, 0.4608, 0.4771], ["H", "2i", 0.2658, 0.4658, 0.9794], ["H", "2i", 0.2757, 0.657, 0.788], ["H", "2i", 0.3257, 0.1698, 0.483], ["H", "2i", 0.4248, 0.2987, 0.7985], ["H", "2i", 0.4406, 0.1859, 0.6163], ["H", "2i", 0.4418, 0.4935, 0.613], ["H", "2i", 0.487, 0.5579, 0.8351], ["O", "2i", 0.0715, 0.3313, 0.2652], ["O", "2i", 0.2379, 0.7406, 0.4635], ["N", "2i", 0.1683, 0.3944, 0.7378], ["Cl", "2i", 0.3645, 0.0837, 0.1715]], "relaxed_in": "r²SCAN+rVV10", "starting_structure": "a measured one from the Crystallography Open Database"}, "values": {"filled_shells": {"C 2p": {"electrons_per_atom": 2.8, "centre_eV": -5.54, "lower_mark_eV": -8.8, "upper_mark_eV": -3.0}, "H 1s": {"electrons_per_atom": 0.7, "centre_eV": -5.64, "lower_mark_eV": -10.2, "upper_mark_eV": -3.6}, "O 2p": {"electrons_per_atom": 4.6, "centre_eV": -3.68, "lower_mark_eV": -7.2, "upper_mark_eV": -0.9}, "N 2p": {"electrons_per_atom": 3.1, "centre_eV": -7.27, "lower_mark_eV": -11.0, "upper_mark_eV": -3.8}, "Cl 3p": {"electrons_per_atom": 5.1, "centre_eV": -3.58, "lower_mark_eV": -6.6, "upper_mark_eV": -1.8}}, "shares_within_0.3_eV_of_the_valence_band_top_percent": {"C 2p": 53, "O 2p": 26, "Cl 3p": 19, "the rest": 2}, "shares_within_0.3_eV_of_the_conduction_band_bottom_percent": {"C 2p": 51, "O 2p": 46, "H 1s": 1, "the rest": 3}, "shares_of_the_highest_filled_state_percent": {"C 2p": 53, "O 2p": 26, "Cl 3p": 19, "the rest": 2}, "shares_of_the_lowest_empty_state_percent": {"C 2p": 51, "O 2p": 46, "H 1s": 1, "the rest": 3}}, "ground_state": {"method": "r²SCAN+rVV10", "program": "our DFT code", "energy_above_hull_meV_per_atom": 180, "magnetic_order": "none"}, "notes_on_the_results": {"notes": ["What a shell has below the lowest energy that is counted, as in the 2s bands of N, O and F, is left out, so its count can be short. That limit may run through a band here, so the marks and centres of H 1s and N 2p may depend on it.", "The remaining notes are on the crystal's structure and ground state.", "Its volume ends 5% smaller than in the measured structure from which it began. The calculation leaves out thermal and zero-point expansion.", "In our tests on crystals of molecules, so narrow a gap in r²SCAN+rVV10 was typically 25 to 40% narrower than HSE06's, which may itself be too narrow."]}, "run_times": {"this_property": ["Our DFT code, r²SCAN+rVV10 single point with density of states (58 atoms, 4×4×4 k-mesh, 448-point k-mesh for the density of states): 2.0 min on 16 vCPUs (AMD EPYC)."]}}